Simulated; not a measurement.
{"formula": "Ti3TaPd2", "space_group": "P4/mmm", "property": "orbital make-up of the electronic states", "method": {"name": "r²SCAN, with Löwdin's projections of the states", "program": "our DFT code", "known_error": "In our tests on 61 crystals, our DFT code and VASP agreed within 0.05 eV on a centre and 1 point on a share nine times in ten, but another choice of orbitals often changes a share by 10 to 60% of itself, and typically moves a centre by 0.1 eV, or by 0.3 for an early metal's d and 0.7 for a metal's p."}, "notes": ["Our DFT code projects the states on free atoms' orbitals, made orthogonal by Löwdin's method, and our own script averages over energy, so counts and shares are approximate.", "A shell's centre is the mean energy of the middle 80% of its filled states, over all its element's atoms, and its marks are the means around their 10% and 90% points. Its count includes its share of the bonds, so a formally empty shell has one too.", "Energies are from the Fermi level, and states are counted down to −12 eV, or −17 for Ti 3d and Ta 5d. A shell may have gaps between its marks, so its centre is a mean and needn't be a level. Weight in a distant band can pull a mark far out, and the centre too.", "Densities of states are of both spins, and are converged to about 5%, except beside narrow peaks and in dips. Those at the Fermi level are averaged over about 0.1 eV, so beside a steep edge they take in its tail.", "The rest of the states lies in shells that aren't named, such as most elements' outer s, or in no orbital, as between the atoms. Most metals' empty p shells aren't projected on, so their neighbours' counts and shares take in part of that weight.", "These states are calculated without spin–orbit coupling, which would split Ta 5d.", "The remaining notes are on the crystal's structure and ground state.", "r²SCAN can give a metal moments that are too large, or that the real one lacks, and can choose the wrong order."], "caution": "The crystal's structure or ground state is in some doubt; see the notes after the results.", "values": {"filled_shells": {"Ti 3d": {"electrons_per_atom": 2.8, "centre_eV": -1.75, "lower_mark_eV": -4.4, "upper_mark_eV": -0.2}, "Ta 5d": {"electrons_per_atom": 4.1, "centre_eV": -1.91, "lower_mark_eV": -3.7, "upper_mark_eV": -0.6}, "Pd 4d": {"electrons_per_atom": 9.2, "centre_eV": -3.91, "lower_mark_eV": -5.0, "upper_mark_eV": -2.4}}, "states_at_the_fermi_level_per_eV_per_atom": 0.96, "mean_states_per_eV_per_atom_in_ranges_from_the_fermi_level": {"−1.5 to 0 eV": 0.92, "−0.3 to 0 eV": 0.94, "0 to 0.3 eV": 0.86, "0 to 1.5 eV": 1.27}, "shares_at_the_fermi_level_percent": {"Ti 3d": 65, "Pd 4d": 9, "Ta 5d": 9, "the rest": 17}, "states_at_the_fermi_level_per_eV_per_atom_of_its_element": {"Ti 3d": 1.24, "Ta 5d": 0.53, "Pd 4d": 0.26}}, "structure": {"cell": {"a": 3.011, "c": 10.791}, "sites": [["Ti", "1a", 0, 0, 0], ["Ti", "2g", 0, 0, 0.3242], ["Ta", "1d", 0.5, 0.5, 0.5], ["Pd", "2h", 0.5, 0.5, 0.1698]], "relaxed_in": "r²SCAN", "starting_structure": "a calculated one from the Alexandria database"}, "ground_state": {"method": "r²SCAN", "program": "our DFT code", "energy_above_hull_meV_per_atom": 46, "magnetic_order": "antiferromagnetic", "kind_of_order_is_decided_in_this_method": false}, "notes_on_the_results": {"notes": ["Within 1.5 eV of the Fermi level the density of states, per eV and atom and averaged over about 0.1 eV, is highest (1.84) at +1.20 eV. Within 1.5 eV of the Fermi level it is lowest (0.62) at the lower end of that range.", "The remaining notes are on the crystal's structure and ground state.", "The magnetic order is undecided, since the lowest states are too close to rank with confidence.", "In its magnetic order, a distortion shifts atoms by up to 0.09 Å, which is averaged out in the structure that is given."]}, "run_times": {"this_property": ["Our DFT code, r²SCAN single point with density of states (24 atoms, 144 k-points, 792-point k-mesh for the density of states, spin-polarised): 3.6 min on 16 vCPUs (AMD EPYC)."]}}